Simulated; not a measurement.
{"formula": "Ti2SnO6", "space_group": "P-31m", "property": "Seebeck coefficient against doping and temperature", "of": {"carriers": "holes"}, "method": {"name": "Boltzmann equation at a constant relaxation time, on r²SCAN's bands with spin–orbit coupling", "program": "The DFT code and BoltzTraP2 26.3.1", "known_error": "In our only tests with gaps over 1 eV in r²SCAN, on three oxides and TiCoSb, whose gaps reach 2.2 eV, it fell short of all 14 measured coefficients, typically by a third."}, "notes": ["BoltzTraP2 interpolated the bands from 131 k-points that symmetry leaves distinct, and misses further points near the edges by about 1 meV.", "Each mass is that of one parabolic band with as many holes and the same conductivity or Seebeck coefficient.", "The values without an axis are for grains of all orientations side by side.", "While one sign of carrier conducts, the coefficient depends on how the relaxation time changes with energy, and not on its length. The second set of values has scattering in proportion to the density of states, which in doped crystals missed measurements by more, nearly always falling short, and sometimes had the wrong sign.", "Doping only moves the Fermi level in the static crystal's bands, which is crude at 10²¹ per cm³. Phonon drag and polarons are left out, and whether the crystal can be so doped or so heated isn't calculated.", "The remaining notes are on the crystal's structure and ground state.", "The gap in r²SCAN is typically 20 to 30% too narrow, by our tests."], "caution": "Some of these results are doubtful; see the notes after them.", "structure": {"cell": {"a": 5.012, "c": 4.449}, "sites": [["Ti", "2c", "1/3", "2/3", 0], ["Sn", "1b", 0, 0, 0.5], ["O", "6k", 0.3435, 0, 0.2356]], "relaxed_in": "r²SCAN", "starting_structure": "a calculated one from the Alexandria database"}, "values": {"net_doping_per_cm3": [1e+18, 1e+19, 1e+20, 1e+21], "seebeck_coefficient_microvolt_per_K": {"300 K": [652, 454, 257, 95], "600 K": [756, 558, 362, 184], "900 K": [824, 625, 428, 239]}, "seebeck_coefficient_with_scattering_by_density_of_states_microvolt_per_K": {"300 K": [624, 426, 228, 38], "600 K": [689, 491, 293, 100], "900 K": [744, 546, 348, 155]}, "seebeck_coefficient_by_axis_microvolt_per_K": {"a": {"300 K": [692, 494, 296, 124], "600 K": [801, 603, 406, 222], "900 K": [863, 665, 467, 274]}, "c": {"300 K": [644, 446, 249, 87], "600 K": [743, 544, 348, 170], "900 K": [808, 610, 412, 224]}}, "conductivity_over_relaxation_time_1e18_per_ohm_m_s": {"300 K": [0.017, 0.17, 1.7, 15], "600 K": [0.013, 0.13, 1.3, 12], "900 K": [0.0099, 0.099, 0.98, 9.1]}, "conductivity_over_relaxation_time_by_axis_1e18_per_ohm_m_s": {"a": {"300 K": [0.0042, 0.042, 0.44, 5.2], "600 K": [0.0046, 0.046, 0.47, 4.7], "900 K": [0.0042, 0.042, 0.42, 4.1]}, "c": {"300 K": [0.043, 0.43, 4.2, 34], "600 K": [0.031, 0.31, 3.0, 26], "900 K": [0.021, 0.21, 2.1, 19]}}, "fermi_level_below_the_valence_band_top_eV": {"300 K": [-0.14, -0.08, -0.02, 0.08], "600 K": [-0.34, -0.22, -0.1, 0.04], "900 K": [-0.57, -0.39, -0.21, -0.02]}, "conductivity_mass_in_electron_masses": {"300 K": [1.6, 1.6, 1.7, 1.9], "600 K": [2.1, 2.1, 2.1, 2.4], "900 K": [2.8, 2.8, 2.9, 3.1]}, "seebeck_mass_in_electron_masses": {"300 K": [3.4, 3.4, 3.3, 3.4], "600 K": [3.8, 3.8, 3.9, 4.2], "900 K": [4.3, 4.3, 4.3, 4.5]}, "highest_power_factor_over_relaxation_time_1e10_W_per_m_K2_s": {"300 K": 14, "600 K": 39, "900 K": 52}, "doping_at_that_power_factor_per_cm3": {"300 K": 4e+20, "600 K": 1e+21, "900 K": 1e+21}, "seebeck_coefficient_at_that_power_factor_microvolt_per_K": {"300 K": 156, "600 K": 184, "900 K": 239}, "gap_of_these_bands_eV": 2.4}, "ground_state": {"method": "r²SCAN", "program": "dft", "energy_above_hull_meV_per_atom": 45, "magnetic_order": "none"}, "notes_on_the_results": {"notes": ["The bands have a gap of 2.40 eV, against a gap of 2.40 eV without spin–orbit coupling.", "Within 0.3 eV of their top, the valence bands have maxima at Γ (one valley), at a point near k = (0.24, −0.12, 0.39) (6 valleys, 0.14 eV lower) and at A (one valley, 0.16 eV lower). Here k is in the reciprocal axes of the conventional cell. Valleys with a barrier of under 15 meV between them count as one.", "The highest power factor is sought among the dopings of 10¹⁷ to 10²¹ per cm³ that give the coefficient the carriers' own sign, and leave the Fermi level within 0.5 eV of the gap. At 600 and 900 K it is still rising at one of those limits."]}, "run_times": {"this_property": ["r²SCAN+SOC single point with band energies, 2 runs (9 atoms, 5×5×5 k-mesh): 10 s (bands at 70 k-points) and 11 s (bands at 98 k-points) on 16 vCPUs (AMD EPYC).", "r²SCAN+SOC single point with band energies (9 atoms, 5×5×5 k-mesh, bands at 3 k-points): 9 s on 4 vCPUs (AMD EPYC).", "BoltzTraP2, band interpolation and Boltzmann transport (9 atoms, 9 bands, 131 irreducible k-points): 9 s on 4 vCPUs (AMD EPYC).", "BoltzTraP2, band interpolation and search for valleys (9 atoms, 9 bands, 131 irreducible k-points): 4 s on 4 vCPUs (AMD EPYC).", "Together these used 7.1 vCPU-minutes."]}}